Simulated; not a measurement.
{"formula": "La2O3", "space_group": "Ia-3", "property": "point defect", "of": {"defect": "Co on La's site", "site": ["La", "24d", 0.2789, 0, 0.25]}, "method": {"name": "r²SCAN supercell at one k-point, searched from several starting structures in PBEsol, corrected for its size, and set against HSE06's band edges", "program": "VASP 6.6.1, with our DFT code for the band edges and the permittivity, and pydefect 0.10.1 for the correction", "known_error": "Twenty-nine levels of Ti to Cu, nearly all in tetrahedral semiconductors, were 0.2 eV from measured ones on average, but both in gaps of over 3.5 eV were 0.8 too high; formation energies were 0.5 eV off for Schottky and Frenkel pairs, nearly all in halides, and a like calculation of neutral oxygen vacancies was 0.8 eV off."}, "notes": ["The remaining notes are on the crystal's structure and ground state.", "The gap in r²SCAN is typically 20 to 30% too narrow, by our tests."], "caution": "Some of these results are doubtful; see the notes after them.", "structure": {"cell": {"a": 11.379}, "sites": [["La", "8a", 0, 0, 0], ["La", "24d", 0.2789, 0, 0.25], ["O", "48e", 0.102, 0.1393, 0.6285]], "relaxed_in": "r²SCAN", "starting_structure": "a calculated one from the Materials Project"}, "values": {"stable_charges": null, "transition_levels": null, "formation_energy_with_fermi_level_at_valence_band_top_eV": null, "formation_energy_with_fermi_level_in_mid_gap_eV": null}, "ground_state": {"method": "r²SCAN", "program": "our DFT code", "energy_above_hull_meV_per_atom": 0, "magnetic_order": "none"}, "notes_on_the_results": {"notes": ["Charges from +4 to −4 were calculated, in a supercell of 80 atoms whose images lie 11.4 Å apart. There, at one mean-value k-point, away from Γ, VASP relaxed 113 defect structures with PBEsol, and then, with r²SCAN, the best at each charge that the defect held. A relaxation stops, often at its first step in the second functional, once it is predicted to gain under 4 meV more in the first or 8 meV in the second, and that gain is counted. One that runs out of steps may have up to 50 meV left. The size correction (after Kumagai and Oba) uses a static permittivity of 17.3. Each of two sites of La had its own search through the charges. The numbers here are for the site La2, on which the defect costs least in PBEsol at a charge of 0.", "The band edges are HSE06's, by our DFT code, 4.9 eV apart. Aligned by the mean electrostatic potential, HSE06's valence-band top lies 0.67 eV below r²SCAN's, and its conduction-band bottom 0.35 eV above r²SCAN's, whose gap is 3.90 eV with the supercell's settings. Unless it is said below, a deep level stays put while those edges move, so its depth changes by that edge's shift.", "The defect's levels aren't settled, since at a charge of +4, +2 and −4 a run didn't finish or didn't settle.", "The study goes on without counting those runs of the defect, so none of the numbers below is settled. As the Fermi level rises through the gap, the defect's charge goes from +4 to +2, then +1, then 0, then −1, then −2, then −3. (+4/+2) lies 0.45 eV above the valence-band top and 4.47 eV below the conduction-band bottom. It takes more than one electron at once (negative U), and there the charge +3 lies 0.30 eV higher. (+2/+1) lies 0.90 eV above the valence-band top and 4.02 eV below the conduction-band bottom. (+1/0) lies 1.57 eV above the valence-band top and 3.36 eV below the conduction-band bottom. (0/−1) lies 2.47 eV above the valence-band top and 2.46 eV below the conduction-band bottom. (−1/−2) lies 2.91 eV above the valence-band top and 2.02 eV below the conduction-band bottom. (−2/−3) lies 4.65 eV above the valence-band top and 0.28 eV below the conduction-band bottom.", "At a charge of 0, with two unpaired electrons and 94% of the atoms' spin on one Co, it has 4 O at 1.89 Å, where La had 6 O at 2.42 to 2.50 Å (of which 2 O are now 3.36 Å away), and lies 0.9 Å off the site. At a charge of −1, with three unpaired electrons and 90% of the atoms' spin on one Co, it has 4 O at 1.97 to 2.18 Å, where La had 6 O at 2.42 to 2.50 Å (of which 2 O are now 3.29 Å away), and lies 0.8 Å off the site. At a charge of +1, with three unpaired electrons and 77% of the atoms' spin on one Co, it has 4 O at 1.79 to 1.84 Å, where La had 6 O at 2.42 to 2.50 Å (of which 2 O are now 3.35 Å away), and lies 0.9 Å off the site. At a charge of +2, with four unpaired electrons and 66% of the atoms' spin on one Co, it has 4 O at 1.73 to 1.80 Å, where La had 6 O at 2.42 to 2.50 Å (of which 2 O are now 3.29 Å away), and lies 0.5 Å off the site, and 2 O atoms have moved 1.0 Å towards the defect's site. At a charge of −2, with two unpaired electrons and 93% of the atoms' spin on one Co, it has 2 O at 1.78 Å, where La had 6 O at 2.42 to 2.50 Å (of which 4 O are now 3.70 to 3.95 Å away), and lies 1.5 Å off the site.", "Formation energy, not settled: 2.66 eV with the Fermi level in mid-gap (−0.72 eV at the valence-band top and −2.09 eV at the conduction-band bottom), under the conditions of growth that favour the defect most, with chemical potentials, counted from the elements at 0 K, of −1.89 eV for Co and −7.55 eV for La, in equilibrium with solid LaCoO₃ from the Materials Project. Where the energy is below zero, the defect would form until it had moved the Fermi level.", "At a charge of −1 the defect can capture a hole from the valence-band top, which frees 2.47 eV. Its luminescence isn't settled, since its levels aren't, so these numbers are only for information. The atoms then move, by 2.3 amu^½ Å in mass-weighted distance, and give 1.28 eV to phonons, so the emission peaks at 1.19 eV. Of that relaxation, 0.30 eV is the correction for the cell's size, mostly for the ions' polarisation beyond it. The motion and its forces are only those within the cell. By the forces that set off that motion, the phonons' mean energy is 44 meV, and so the Huang–Rhys factor is 29. That makes the band 0.56 eV wide at half its height in the cold, and 0.67 eV at 300 K. The two states' parabolas cross 0.27 eV up, which is the classical barrier to capture without light. Any error in HSE06's gap passes into these energies.", "At a charge of +4, +2 and −4 at least one starting structure didn't settle, or rearranged the whole cell, and is left out. Where Co has a partly filled d or f shell, its levels are less sure, since r²SCAN misplaces such a shell. Much of the conduction-band bottom lies on La, whose 4f levels r²SCAN misplaces, so the defect's levels are less sure than usual. That near the conduction-band bottom, and at so high a charge, (−2/−3) may not lie in the gap at all, given the error of the correction for the cell's size.", "The levels on the other site are only for information, and are from r²SCAN's energies, counted from HSE06's valence-band top. On La1 it costs 0.31 eV less in mid-gap, and has (+3/+2) at 0.52 eV; (+2/+1) at 0.67 eV; (+1/0) at 1.51 eV; (0/−1) at 2.25 eV; (−1/−2) at 3.86 eV; (−2/−3) at 4.47 eV, though that isn't settled. On La1 the levels aren't settled, since at a charge of −3 and −4 a run didn't finish or didn't settle. So a lower state on another site may have been missed.", "An electron that might trap itself beside it wasn't sought. Places off the site weren't searched at a charge of 0, and so small an ion may lie lower at one. Only the nearest neighbours are listed, so longer bonds may be left out. An element's sites are numbered in the order in which the structure lists them.", "Another form of this crystal is 3 meV per atom lower, so this one may be unstable to a distortion that this supercell can't hold."]}, "run_times": {"this_property": ["Our DFT code, r²SCAN single point (40 atoms, 3×3×3 k-mesh): 14 s on 4 vCPUs (AMD EPYC).", "Our DFT code, HSE06 single point with band energies (40 atoms, 2×2×2 k-mesh, bands at 2 k-points): 3.7 min on 16 vCPUs (AMD EPYC).", "Our DFT code, r²SCAN single point with band energies (40 atoms, 3×3×3 k-mesh, bands at 4 k-points): 11 s on 16 vCPUs (AMD EPYC).", "Our DFT code, r²SCAN DFPT Γ-point phonons, permittivity and Born charges with their ground state (40 atoms, 3×3×3 k-mesh, further k-points of its own for the field's response): 2.3 min on 16 vCPUs (AMD EPYC).", "pydefect, finite-size charge corrections, 118 runs: 2 to 4 s each on 4 vCPUs, summing to 4.7 min.", "Its runs, timed or not, include those on the perfect crystal, and any on an element, but not those behind its hull of competing phases."]}}